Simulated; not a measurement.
{"formula": "SnTe", "space_group": "Pnma", "property": "dielectric response", "method": {"name": "r²SCAN perturbation theory for the field, and r²SCAN+rVV10 finite displacements for the vibrations, at 0 K", "program": "dft", "known_error": "In our tests against measurements, in r²SCAN, electronic permittivities of main-group and closed-shell compounds were typically 4% too high (65 crystals), and static ones from 20 to 40 were 16% off (20, mostly measured at room temperature)."}, "notes": ["The indices and the reflectance, at normal incidence, hold well below the gap and above the vibrations, and the polarisability is by Clausius and Mossotti's relation. A single permittivity is a mean over directions, and the single index and the reflectance follow from the mean electronic permittivity. The principal indices are listed lowest first, and the birefringence is their spread.", "Tensors have x along a and y in the plane of a and b, and a Born tensor is that of the atom at its site's listed position, with a row for each direction of the field.", "The listed frequencies are harmonic, at Γ and transverse, with each degenerate set given once. Stability away from Γ wasn't calculated.", "The values leave out spin–orbit coupling."], "caution": "Some of these results are doubtful; see the notes after them.", "structure": {"cell": {"a": 12.255, "b": 4.429, "c": 4.748}, "sites": [["Sn", "4c", 0.12, 0.25, 0.0922], ["Te", "4c", 0.358, 0.25, 0.0112]], "relaxed_in": "r²SCAN+rVV10", "starting_structure": "a calculated one from the Open Quantum Materials Database"}, "values": {"static_permittivity": 38.2, "electronic_permittivity": 20.3, "ionic_permittivity": 18.0, "refractive_index": 4.5, "principal_refractive_indices": [4.111, 4.529, 4.84], "birefringence": 0.729, "reflectance_below_the_gap": 0.405, "electronic_polarisability_Å3_per_formula_unit": 13.3, "static_permittivity_tensor": [[25.8, 0, 0], [0, 53.6, 0], [0, 0, 35.3]], "electronic_permittivity_tensor": [[16.9, 0, 0], [0, 23.4, 0], [0, 0, 20.5]], "born_charges_e": [{"site": "Sn", "mean": 3.73, "tensor": [[3.1, 0, -0.21], [0, 4.46, 0], [-0.57, 0, 3.63]]}, {"site": "Te", "mean": -3.73, "tensor": [[-3.1, 0, 0.32], [0, -4.46, 0], [0.79, 0, -3.63]]}], "infrared_active_frequencies_cm-1": [48, 52, 91, 111, 118, 127, 131], "permittivity_that_each_adds": [0.28, 0.5, 10.1, 4.35, 1.83, 0.85, 0.09], "other_optical_frequencies_cm-1": [21, 26, 43, 44, 45, 50, 59, 94, 108, 112, 113, 125, 132, 149], "highest_polar_longitudinal_frequency_cm-1": 148}, "measured": ["Measured on SnTe (Fm-3m): electronic permittivity 45.", "Measured on SnTe (cubic, Fm-3m): electronic permittivity 46.3 (298 K).", "Measured on SnTe (Fm-3m): refractive index 6.5.", "Measured on SnTe (rock salt, Fm-3m): refractive index 6.5 (300 K).", "Measured on SnTe (Fm-3m): static permittivity 1770 (298 K, infrared).", "Measured on SnTe (Fm-3m): static permittivity 1770 (298 K, from infrared).", "Measured on SnTe (cubic, Fm-3m): static permittivity 1770.", "Measured on SnTe (phase not stated): zone-centre LO phonon 130 cm⁻¹ (approximate, p-type (1.5-2.2e20 cm-3), essentially unscreened, low temperature, Raman scattering).", "Measured on SnTe (rock salt, Fm-3m): zone-centre LO phonon 17.2 meV, or 139 cm⁻¹ (4 K).", "Measured on SnTe (rock salt, Fm-3m): zone-centre LO phonon 17 meV (300 K)."], "ground_state": {"method": "r²SCAN+rVV10", "program": "dft", "energy_above_hull_meV_per_atom": 13, "magnetic_order": "none"}, "notes_on_the_results": {"notes": ["Light that passes straight through the layers has indices of 4.529 and 4.840, which differ by 0.311.", "Of the 18.0 that the ions add to the mean permittivity, 10.1 comes from the vibration at 91 cm⁻¹ (kinetic energy 52% Sn and 48% Te), 4.35 from that at 111 cm⁻¹ (51% Sn and 49% Te) and 1.83 from that at 118 cm⁻¹ (55% Te and 45% Sn). The lowest vibration that adds 0.1 or more is at 48 cm⁻¹ (62% Sn and 38% Te), and adds 0.28. The polar vibrations' mean frequency, weighted by what each adds and taken over inverse squares, is 93 cm⁻¹.", "The lowest optical vibration's kinetic energy is 51% Sn and 49% Te, and the highest one's 53% Te and 47% Sn.", "With so narrow a gap the electronic permittivity can be far off.", "The structure's symmetry forbids piezoelectricity.", "The remaining notes are on the crystal's structure and ground state.", "The crystal lies 13 meV per atom above another structure of this formula, a measured one (COD 4031692) in space group Fm-3m.", "In r²SCAN+rVV10, a gap as narrow as this crystal's is often half the real one, or less."]}, "run_times": {"this_property": ["r²SCAN+rVV10 finite-difference Γ-point phonons with their ground state (8 atoms, 168 k-points): 96 s on 16 vCPUs (AMD EPYC).", "r²SCAN DFPT permittivity and Born charges with their ground state (8 atoms, 168 k-points, 2,880-point k-mesh for the field's response in a reduced basis): 6.6 min on 16 vCPUs (AMD EPYC).", "Together these used 2.2 vCPU-hours."]}}